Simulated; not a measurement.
{"material": "Fm-3m YH₂(110) on Pnma NiGe(001)", "family": "joints between two conductors", "design": {"substrate": "NiGe", "film": "YH2", "fit": 1}, "method": "One abrupt interface between two stoichiometric slabs in vacuum, at 0 K, with the film strained to the substrate. Indices are on the axes of each space group's standard setting. Each crystal was relaxed beforehand in r²SCAN+rVV10 in VASP. The learned potential PET-MAD ranked its faces and endings, and with D3 chose the arrangement, and but for magnetic metals and some other magnets set the film's thinning and inner displacements and each slab's far face, which DFT holds as they are. r²SCAN+rVV10 in our DFT code (PAW, 480 eV, dipole correction) relaxed up to 6 Å on each side of the interface, and the same atoms of each slab alone, for up to three pairs of endings. The values are those of the pair with the highest work of separation less the cost of its two cuts, which is the potential's less what the bare slabs gain in DFT.", "check_against_measurements": {"summary": "The works were compared with published values for 30 pairs. The 6 pairs of solid elements, whose values rest on estimated surface energies, were 0.27 J/m² off (root mean square), but the 24 of a metal on a carbide, nitride or boride, mostly measured as liquid drops and then raised by 28% (the median by which the solid metals' calculated surface energies exceed their liquids' measured surface tensions), were 1.3 J/m² too high on average, and their differences hardly beat predicting none (1.15 against 1.26 J/m²). The work functions of 41 faces, nearly all of elements, were 0.31 eV off, and 0.11 eV too low on average. Works between other compounds, and the distance, are unchecked. About a fifth of the library was added after this comparison: most of its magnets, ordered alloys and semimetals, every crystal of over 24 atoms, and those with Pr, Nd or a noble gas.", "properties": {"work of separation": {"bar": "missed, with an error in a change of 1.18 J/m², against a bar of 0.45 and 1.44 for predicting no change", "least_change_taken_as_resolved": "1.45 J/m²"}, "contact potential": {"bar": "missed, with an error in a change of 0.41 eV, against a bar of 0.30 and 0.82 for predicting no change", "least_change_taken_as_resolved": "0.45 eV"}}}, "warnings": ["Nothing tests how far the two crystals would react in time, or whether this interface could be grown. Other faces, endings or oxygen contents can give very different values."], "substrate": {"formula": "NiGe", "space_group": "Pnma", "lattice_lengths_A": [5.315, 3.426, 5.777], "face": "(001)", "cells_in_the_ending": 1, "outer_planes_before_relaxing": "Ge, Ni at 0.6 Å, Ni at 1.3 Å, Ge at 1.9 Å", "on_the_relaxed_bare_face": "each element's outermost atom lies at a depth of 0.0 Å for Ge and 0.8 Å for Ni", "bare_work_function_eV": 4.56}, "film": {"formula": "YH2", "space_group": "Fm-3m", "lattice_lengths_A": [5.192, 5.192, 5.192], "face": "(110)", "cells_in_the_ending": 1, "outer_planes_before_relaxing": "YH₂, YH₂ at 1.8 Å", "on_the_relaxed_bare_face": "each element's outermost atom lies at a depth of 0.0 Å for H and 0.3 Å for Y", "note": "The lattice lengths are the unstrained crystal's, and the bare levels the strained film's.", "bare_work_function_eV": 1.71}, "fit": "6 cells of YH₂(110) on 6 of NiGe(001), with [001] along [010], in 109.3 Å² and 222 atoms; the film is strained by −1.0% and −3.5% in the plane and +0.8% along its normal", "values": {"work_of_separation_J_per_m2": 1.69, "shortest_distance_across_A": 2.53, "contact_potential_eV": -2.84}, "standard_errors": {}, "definitions": {"work_of_separation_J_per_m2": "The energy to part the interface into two relaxed slabs, with the film still strained.", "shortest_distance_across_A": "The shortest distance between an atom of the substrate and one of the film.", "contact_potential_eV": "The film's work function less the substrate's, on the bare faces that join."}, "search": ["the learned potential PET-MAD, with D3's dispersion, relaxed 32 placings, and has a work of separation of 1.99 J/m² for this one", "NiGe ends, before relaxing and in one cell of its face, in Ge, Ni at 0.6 Å, Ni at 1.3 Å, Ge at 1.9 Å", "YH₂ ends, before relaxing and in one cell of its face, in YH₂, YH₂ at 1.8 Å"], "other_endings": [], "bonding": "shortest distance across 2.53 Å (H–Ge, the film's atom first); contacts within 1.17 times their covalent radii and 0.7 Å of both atoms' shortest: Y–Ge 11.9 per nm² at 2.77–3.60 Å, Y–Ni 5.5 per nm² at 2.94–3.21 Å", "structure": {"cell_A": [[10.277, 0.0, 0.0], [0.0, 10.63, 0.0], [0.0, 0.0, 38.4]], "symbols": "Ge Ni Ni Ge Ge Ni Ni Ge Ge Ni Ni Ge Ge Ni Ni Ge Ge Ni Ni Ge Ge Ni Ni Ge Ge Ni Ni Ge Ge Ni Ni Ge Ge Ni Ni Ge Ge Ni Ni Ge Ge Ni Ni Ge Ge Ni Ni Ge Ge Ni Ni Ge Ge Ni Ni Ge Ge Ni Ni Ge Ge Ni Ni Ge Ge Ni Ni Ge Ge Ni Ni Ge Ge Ni Ni Ge Ge Ni Ni Ge Ge Ni Ni Ge Ge Ni Ni Ge Ge Ni Ni Ge Ge Ni Ni Ge Y H H Y H H Y H H Y H H Y H H Y H H Y H H Y H H Y H H Y H H Y H H Y H H Y H H Y H H Y H H Y H H Y H H Y H H Y H H Y H H Y H H Y H H Y H H Y H H Y H H Y H H Y H H Y H H Y H H Y H H Y H H Y H H Y H H Y H H Y H H Y H H Y H H Y H H Y H H Y H H Y H H Y H H", "substrate_atoms": 96, "positions_from_the_learned_potential_A": [[0.86, 1.62, 7.35], [2.57, 0.12, 7.9], [2.57, 2.71, 8.48], [0.86, 4.29, 9.01], [2.57, 1.05, 10.11], [0.86, 2.65, 10.68], [0.86, 5.28, 11.33], [2.57, 3.68, 11.96], [0.87, 1.61, 13.0], [2.67, 0.04, 13.59], [2.65, 2.66, 14.22], [0.86, 4.28, 14.74], [2.89, 1.08, 16.02], [0.88, 2.44, 16.09], [0.73, 5.07, 17.04], [2.47, 3.48, 17.36], [0.86, 6.93, 7.35], [2.57, 5.44, 7.9], [2.57, 8.03, 8.48], [0.86, 9.6, 9.01], [2.57, 6.37, 10.11], [0.86, 7.96, 10.68], [0.86, 10.6, 11.33], [2.57, 8.99, 11.96], [0.86, 6.93, 12.95], [2.6, 5.35, 13.59], [2.54, 7.97, 14.24], [0.86, 9.65, 14.69], [2.42, 6.37, 15.97], [0.82, 8.1, 16.39], [0.88, 0.12, 16.82], [2.53, 9.31, 17.46], [4.29, 1.62, 7.35], [6.0, 0.12, 7.9], [6.0, 2.71, 8.48], [4.29, 4.29, 9.01], [6.0, 1.05, 10.11], [4.28, 2.65, 10.68], [4.28, 5.28, 11.33], [6.0, 3.68, 11.96], [4.31, 1.65, 12.92], [5.98, 0.02, 13.58], [5.98, 2.72, 14.21], [4.31, 4.29, 14.9], [5.95, 1.04, 15.81], [4.59, 2.74, 16.66], [4.14, 5.27, 17.06], [6.05, 4.2, 18.0], [4.29, 6.93, 7.35], [6.0, 5.44, 7.9], [6.0, 8.03, 8.48], [4.29, 9.6, 9.01], [6.0, 6.37, 10.11], [4.28, 7.96, 10.68], [4.28, 10.6, 11.33], [6.0, 8.99, 11.96], [4.29, 6.94, 12.97], [6.0, 5.35, 13.63], [6.0, 7.91, 14.28], [4.31, 9.48, 14.85], [6.06, 6.35, 16.12], [4.23, 7.86, 16.55], [4.62, 10.35, 17.1], [6.05, 8.7, 18.05], [7.71, 1.62, 7.35], [9.42, 0.12, 7.9], [9.42, 2.71, 8.48], [7.71, 4.29, 9.01], [9.42, 1.05, 10.11], [7.71, 2.65, 10.68], [7.71, 5.28, 11.33], [9.42, 3.68, 11.96], [7.67, 1.64, 12.93], [9.34, 0.05, 13.57], [9.36, 2.66, 14.2], [7.68, 4.26, 14.89], [9.13, 1.06, 15.96], [7.38, 2.68, 16.61], [7.99, 5.21, 17.06], [9.5, 3.29, 17.42], [7.71, 6.93, 7.35], [9.42, 5.44, 7.9], [9.42, 8.03, 8.48], [7.71, 9.6, 9.01], [9.42, 6.37, 10.11], [7.71, 7.96, 10.68], [7.71, 10.6, 11.33], [9.42, 8.99, 11.96], [7.7, 6.94, 12.96], [9.38, 5.35, 13.58], [9.44, 8.01, 14.2], [7.68, 9.52, 14.82], [9.52, 6.4, 15.87], [7.82, 7.91, 16.52], [7.37, 10.42, 17.06], [9.45, 9.39, 17.45], [8.68, 0.75, 30.72], [9.94, 2.52, 31.04], [2.28, 2.53, 31.05], [0.97, 2.52, 29.08], [2.27, 0.75, 29.04], [9.95, 0.75, 29.04], [8.68, 0.76, 27.17], [10.0, 2.53, 27.19], [2.21, 2.53, 27.19], [0.97, 2.53, 25.34], [2.28, 0.76, 25.34], [9.93, 0.76, 25.34], [8.67, 0.75, 23.49], [9.97, 2.52, 23.49], [2.24, 2.52, 23.5], [0.97, 2.52, 21.65], [2.3, 0.74, 21.57], [9.91, 0.75, 21.58], [8.77, 0.81, 19.54], [9.88, 2.57, 20.03], [2.29, 2.55, 19.96], [3.54, 0.75, 30.72], [4.8, 2.52, 31.04], [7.42, 2.53, 31.05], [6.11, 2.52, 29.08], [7.41, 0.75, 29.04], [4.81, 0.75, 29.04], [3.54, 0.76, 27.17], [4.86, 2.53, 27.19], [7.35, 2.53, 27.19], [6.11, 2.53, 25.34], [7.42, 0.76, 25.34], [4.79, 0.76, 25.34], [3.54, 0.75, 23.49], [4.85, 2.52, 23.48], [7.36, 2.52, 23.48], [6.1, 2.5, 21.6], [7.45, 0.76, 21.59], [4.76, 0.76, 21.58], [3.45, 0.78, 19.57], [4.71, 2.46, 19.97], [7.48, 2.47, 19.96], [8.68, 4.29, 30.72], [9.94, 6.07, 31.04], [2.28, 6.07, 31.05], [0.97, 6.07, 29.08], [2.27, 4.3, 29.04], [9.95, 4.3, 29.04], [8.68, 4.3, 27.17], [10.0, 6.07, 27.19], [2.21, 6.07, 27.19], [0.97, 6.07, 25.34], [2.28, 4.3, 25.34], [9.93, 4.3, 25.34], [8.68, 4.3, 23.52], [9.99, 6.08, 23.48], [2.23, 6.08, 23.48], [0.97, 6.09, 21.6], [2.29, 4.32, 21.65], [9.93, 4.32, 21.66], [8.6, 4.31, 19.84], [9.9, 6.09, 19.88], [2.3, 6.08, 19.88], [3.54, 4.29, 30.72], [4.8, 6.07, 31.04], [7.42, 6.07, 31.05], [6.11, 6.07, 29.08], [7.41, 4.3, 29.04], [4.81, 4.3, 29.04], [3.54, 4.3, 27.17], [4.86, 6.07, 27.19], [7.35, 6.07, 27.19], [6.11, 6.07, 25.34], [7.42, 4.3, 25.34], [4.79, 4.3, 25.34], [3.53, 4.3, 23.52], [4.84, 6.08, 23.5], [7.37, 6.08, 23.5], [6.1, 6.07, 21.64], [7.4, 4.28, 21.7], [4.81, 4.28, 21.69], [3.6, 4.3, 19.82], [4.76, 6.07, 20.01], [7.42, 6.08, 19.99], [8.68, 7.84, 30.72], [9.94, 9.61, 31.04], [2.28, 9.61, 31.05], [0.97, 9.61, 29.08], [2.27, 7.84, 29.04], [9.95, 7.84, 29.04], [8.68, 7.84, 27.17], [10.0, 9.62, 27.19], [2.21, 9.62, 27.19], [0.97, 9.62, 25.34], [2.28, 7.84, 25.34], [9.93, 7.85, 25.34], [8.67, 7.84, 23.49], [9.97, 9.62, 23.48], [2.23, 9.62, 23.48], [0.96, 9.61, 21.61], [2.31, 7.84, 21.6], [9.9, 7.84, 21.59], [8.58, 7.82, 19.64], [9.87, 9.58, 19.98], [2.3, 9.57, 19.94], [3.54, 7.84, 30.72], [4.8, 9.61, 31.04], [7.42, 9.61, 31.05], [6.11, 9.61, 29.08], [7.41, 7.84, 29.04], [4.81, 7.84, 29.04], [3.54, 7.84, 27.17], [4.86, 9.62, 27.19], [7.35, 9.62, 27.19], [6.11, 9.62, 25.34], [7.42, 7.84, 25.34], [4.79, 7.85, 25.34], [3.54, 7.84, 23.5], [4.85, 9.62, 23.45], [7.36, 9.62, 23.45], [6.11, 9.62, 21.53], [7.42, 7.85, 21.62], [4.8, 7.85, 21.63], [3.64, 7.82, 19.65], [4.5, 9.68, 20.19], [7.65, 9.69, 20.1]], "relaxed_positions_A": [[0.86, 1.62, 7.35], [2.57, 0.12, 7.9], [2.57, 2.71, 8.48], [0.86, 4.29, 9.01], [2.57, 1.05, 10.11], [0.86, 2.65, 10.68], [0.86, 5.28, 11.33], [2.57, 3.68, 11.96], [0.87, 1.62, 12.99], [2.65, 0.03, 13.58], [2.65, 2.66, 14.22], [0.86, 4.29, 14.77], [2.89, 1.08, 16.05], [0.88, 2.45, 16.1], [0.77, 5.05, 17.04], [2.49, 3.44, 17.42], [0.86, 6.93, 7.35], [2.57, 5.44, 7.9], [2.57, 8.03, 8.48], [0.86, 9.6, 9.01], [2.57, 6.37, 10.11], [0.86, 7.96, 10.68], [0.86, 10.6, 11.33], [2.57, 8.99, 11.96], [0.87, 6.94, 12.95], [2.59, 5.34, 13.56], [2.55, 7.98, 14.25], [0.87, 9.66, 14.7], [2.43, 6.35, 15.96], [0.84, 8.1, 16.4], [0.88, 0.12, 16.77], [2.53, 9.31, 17.48], [4.29, 1.62, 7.35], [6.0, 0.12, 7.9], [6.0, 2.71, 8.48], [4.29, 4.29, 9.01], [6.0, 1.05, 10.11], [4.28, 2.65, 10.68], [4.28, 5.28, 11.33], [6.0, 3.68, 11.96], [4.31, 1.65, 12.93], [5.99, 0.02, 13.59], [5.98, 2.73, 14.23], [4.29, 4.34, 14.91], [5.97, 1.03, 15.84], [4.6, 2.76, 16.62], [4.15, 5.28, 17.07], [6.05, 4.2, 18.04], [4.29, 6.93, 7.35], [6.0, 5.44, 7.9], [6.0, 8.03, 8.48], [4.29, 9.6, 9.01], [6.0, 6.37, 10.11], [4.28, 7.96, 10.68], [4.28, 10.6, 11.33], [6.0, 8.99, 11.96], [4.29, 6.94, 12.97], [6.0, 5.34, 13.6], [6.0, 7.9, 14.27], [4.31, 9.51, 14.87], [6.05, 6.35, 16.1], [4.21, 7.85, 16.52], [4.63, 10.34, 17.14], [6.04, 8.57, 17.96], [7.71, 1.62, 7.35], [9.42, 0.12, 7.9], [9.42, 2.71, 8.48], [7.71, 4.29, 9.01], [9.42, 1.05, 10.11], [7.71, 2.65, 10.68], [7.71, 5.28, 11.33], [9.42, 3.68, 11.96], [7.68, 1.65, 12.94], [9.35, 0.04, 13.58], [9.37, 2.66, 14.21], [7.7, 4.31, 14.89], [9.13, 1.06, 15.99], [7.39, 2.72, 16.59], [7.96, 5.24, 17.07], [9.5, 3.3, 17.44], [7.71, 6.93, 7.35], [9.42, 5.44, 7.9], [9.42, 8.03, 8.48], [7.71, 9.6, 9.01], [9.42, 6.37, 10.11], [7.71, 7.96, 10.68], [7.71, 10.6, 11.33], [9.42, 8.99, 11.96], [7.71, 6.95, 12.96], [9.41, 5.34, 13.56], [9.44, 8.01, 14.22], [7.68, 9.53, 14.86], [9.54, 6.37, 15.88], [7.83, 7.89, 16.51], [7.36, 10.39, 17.11], [9.46, 9.37, 17.46], [8.67, 0.76, 30.74], [9.93, 2.53, 31.06], [2.27, 2.53, 31.07], [0.96, 2.53, 29.1], [2.26, 0.76, 29.06], [9.93, 0.76, 29.06], [8.67, 0.76, 27.2], [9.99, 2.54, 27.22], [2.2, 2.54, 27.22], [0.96, 2.54, 25.36], [2.27, 0.77, 25.36], [9.92, 0.77, 25.36], [8.66, 0.77, 23.53], [9.96, 2.54, 23.52], [2.23, 2.54, 23.53], [0.96, 2.53, 21.7], [2.28, 0.75, 21.6], [9.91, 0.76, 21.6], [8.79, 0.84, 19.57], [9.92, 2.59, 20.03], [2.27, 2.57, 20.01], [3.53, 0.76, 30.74], [4.79, 2.53, 31.06], [7.41, 2.53, 31.07], [6.1, 2.53, 29.1], [7.4, 0.76, 29.06], [4.8, 0.76, 29.06], [3.53, 0.76, 27.2], [4.85, 2.54, 27.22], [7.34, 2.54, 27.22], [6.1, 2.54, 25.36], [7.41, 0.77, 25.36], [4.78, 0.77, 25.36], [3.52, 0.77, 23.53], [4.85, 2.53, 23.5], [7.34, 2.53, 23.5], [6.09, 2.53, 21.62], [7.44, 0.77, 21.6], [4.75, 0.77, 21.59], [3.41, 0.82, 19.57], [4.72, 2.45, 19.98], [7.47, 2.46, 19.99], [8.67, 4.3, 30.74], [9.93, 6.07, 31.06], [2.27, 6.08, 31.07], [0.96, 6.08, 29.1], [2.26, 4.3, 29.06], [9.93, 4.31, 29.06], [8.67, 4.31, 27.2], [9.99, 6.08, 27.22], [2.2, 6.08, 27.22], [0.96, 6.08, 25.36], [2.27, 4.31, 25.36], [9.92, 4.31, 25.36], [8.66, 4.31, 23.55], [9.97, 6.08, 23.5], [2.22, 6.08, 23.5], [0.95, 6.1, 21.65], [2.28, 4.33, 21.68], [9.91, 4.33, 21.68], [8.56, 4.31, 19.85], [9.88, 6.1, 19.93], [2.3, 6.09, 19.93], [3.53, 4.3, 30.74], [4.79, 6.07, 31.06], [7.41, 6.08, 31.07], [6.1, 6.08, 29.1], [7.4, 4.3, 29.06], [4.8, 4.31, 29.06], [3.53, 4.31, 27.2], [4.85, 6.08, 27.22], [7.34, 6.08, 27.22], [6.1, 6.08, 25.36], [7.41, 4.31, 25.36], [4.78, 4.31, 25.36], [3.53, 4.31, 23.55], [4.83, 6.08, 23.52], [7.36, 6.08, 23.52], [6.09, 6.1, 21.68], [7.39, 4.3, 21.71], [4.79, 4.3, 21.71], [3.62, 4.3, 19.84], [4.75, 6.08, 20.04], [7.41, 6.09, 20.02], [8.67, 7.85, 30.74], [9.93, 9.62, 31.06], [2.27, 9.62, 31.07], [0.96, 9.62, 29.1], [2.26, 7.85, 29.06], [9.93, 7.85, 29.06], [8.67, 7.85, 27.2], [9.99, 9.62, 27.22], [2.2, 9.62, 27.22], [0.96, 9.62, 25.36], [2.27, 7.85, 25.36], [9.92, 7.85, 25.36], [8.66, 7.85, 23.53], [9.95, 9.62, 23.49], [2.24, 9.62, 23.49], [0.95, 9.61, 21.66], [2.3, 7.85, 21.62], [9.88, 7.85, 21.62], [8.54, 7.82, 19.64], [9.86, 9.58, 20.0], [2.31, 9.58, 19.99], [3.53, 7.85, 30.74], [4.79, 9.62, 31.06], [7.41, 9.62, 31.07], [6.1, 9.62, 29.1], [7.4, 7.85, 29.06], [4.8, 7.85, 29.06], [3.53, 7.85, 27.2], [4.85, 9.62, 27.22], [7.34, 9.62, 27.22], [6.1, 9.62, 25.36], [7.41, 7.85, 25.36], [4.78, 7.85, 25.36], [3.53, 7.85, 23.54], [4.84, 9.63, 23.46], [7.35, 9.63, 23.46], [6.09, 9.64, 21.57], [7.42, 7.87, 21.62], [4.77, 7.87, 21.63], [3.63, 7.82, 19.64], [4.54, 9.7, 20.13], [7.61, 9.71, 20.08]], "largest_force_eV_per_A": 0.04}, "run_times": ["structure search with the learned potential PET-MAD and D3 (222 atoms): 375 s on 16 vCPUs (AMD EPYC).", "r²SCAN+rVV10 relaxation of a slab in our DFT code, 3 runs (96 to 222 atoms): 91 to 517 s each on 16 vCPUs (Intel Xeon).", "r²SCAN+rVV10 single point of a slab in our DFT code (222 atoms): 184 s on 60 vCPUs (AMD EPYC).", "r²SCAN+rVV10 single point of a slab in our DFT code, 2 runs (96 to 126 atoms): 144 to 162 s each on 16 vCPUs (Intel Xeon)."]}